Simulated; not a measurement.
{"formula": "Sr2In2O5", "space_group": "Ima2", "property": "point defect", "of": {"defect": "O vacancy", "site": ["O", "8c", 0.0161, 0.7442, 0.2403]}, "method": {"name": "DD-RSH-CAM supercell at one k-point, with the atoms held where r²SCAN left them after a search in PBEsol, and corrected for its size", "program": "VASP 6.6.1, with our DFT code for the band gap and the permittivities, and pydefect 0.10.1 for the correction", "known_error": "Seven anion vacancies' levels were 0.2 eV from measured ones on average."}, "notes": ["Charges from +2 to 0 were calculated, in a supercell of 90 atoms whose images lie 12.2 Å apart. There, at one mean-value k-point, away from Γ, VASP relaxed nine defect structures with PBEsol, and then, with r²SCAN, the best at each charge that the defect held. A relaxation stops, often at its first step in the second functional, once it is predicted to gain under 4 meV more in the first or 8 meV in the second, and that gain is counted. One that runs out of steps may have up to 50 meV left. The size correction (after Kumagai and Oba) uses a static permittivity of 11.4 to 15.8 by axis. Of three sites it is on the one that is lowest at a charge of +2, by 0.36 and 1.47 eV in PBEsol. Its other charges were started only there, and on another site its levels may differ.", "In our tests on nine oxides of Zn, Cd or main-group metals, DD-RSH-CAM's gap was always wider than the measured one, by 0.7 eV on average. So this gap may be too wide, and levels may lie nearer one edge or both than is given.", "The remaining notes are on the crystal's structure and ground state.", "The gap of an oxide of Zn, Cd, In or tetravalent Sn in r²SCAN is often half the real one."], "caution": "Some of these results are doubtful; see the notes after them.", "structure": {"cell": {"a": 15.862, "b": 6.066, "c": 5.837}, "sites": [["Sr", "8c", 0.107, 0.025, 0], ["In", "4a", 0, 0, 0.4866], ["In", "4b", 0.25, 0.5634, 0.028], ["O", "4b", 0.25, 0.6178, 0.3858], ["O", "8c", 0.0161, 0.7442, 0.2403], ["O", "8c", 0.1385, 0.0782, 0.4436]], "relaxed_in": "r²SCAN", "starting_structure": "a measured one from the Crystallography Open Database"}, "values": {"host_band_gap_eV": 3.56, "stable_charges": null, "transition_levels": [{"charges": "+2/0", "above_valence_band_eV": null, "below_conduction_band_eV": null}]}, "ground_state": {"method": "r²SCAN", "program": "our DFT code", "energy_above_hull_meV_per_atom": 46, "magnetic_order": "none"}, "notes_on_the_results": {"notes": ["VASP then ran DD-RSH-CAM on two of the defect's structures and on the perfect cell, with the atoms held. Those are the states that were stable in r²SCAN or might become so, and the hybrid hasn't tested any other charge. The valence-band top is the perfect cell's highest level, moved by r²SCAN's step from its k-point to the true top, and the gap of 3.6 eV is DD-RSH-CAM's by our DFT code. DD-RSH-CAM's share of exact exchange falls from 100% at short range to 26% at long range, which is the inverse of the crystal's electronic permittivity, and is half way between at 0.4 Å.", "As the Fermi level rises through the gap, the defect's charge seems to go from +2 to 0. (+2/0) isn't settled: at a charge of +1, the search for a trapped electron found only one that has at most a quarter of its orbital on any one atom, and whose depth this method can't give. Whatever that state's energy, the charges +2 and 0 cross 2.94 eV above the valence-band top and 0.62 eV below the conduction-band bottom. The charge of 0 may not be stable at all, since the state at a charge of +1 may lie lower. No negative state was found to be stable in the gap.", "Counting from the valence-band top, the study from r²SCAN's energies, in HSE06's gap of 2.3 eV, has (+2/0) unsettled at 1.91 eV. Not all of that study's levels are settled.", "At a charge of +2, its 2 nearest In (at first 2.12 Å away) move about 0.1 Å outwards. At a charge of 0, its 2 nearest In (at first 2.12 Å away) move about 0.15 Å inwards.", "No run was made at a negative charge, since the search stops where PBEsol shows no level of the defect's own for more electrons, so such a state isn't ruled out.", "The study in r²SCAN has these doubts, which the hybrid hasn't tested. A separate search, for the crystal's neutral vacancies, which our DFT code relaxed from a learned potential's guesses, found this defect lower, with a formation energy at the valence-band top of 0.15 eV at a charge of 0, though perhaps on another site. So a stable charge or a level may be missing or wrong here."]}, "run_times": {"this_property": ["Our DFT code, r²SCAN DFPT permittivity and Born charges with their ground state (18 atoms, 120 k-points, further k-points of its own for the field's response): 5.2 min on 4 vCPUs (Intel Xeon 6975P-C).", "Our DFT code, RPA@r²SCAN dielectric matrix at one q-point with its ground state (18 atoms, 4 k-points, 1,172 empty bands, 150 eV screening cutoff): 31 s on 16 vCPUs (AMD EPYC).", "Our DFT code, DD-RSH-CAM single point (18 atoms, 64 k-points): 4.8 min on 16 vCPUs (Intel Xeon).", "Our DFT code, r²SCAN single point (18 atoms, 32 k-points): 14 s on 4 vCPUs (Intel Xeon 6975P-C).", "Our DFT code, HSE06 single point (18 atoms, 64 k-points): 2.0 min on 16 vCPUs (AMD EPYC).", "Our DFT code, r²SCAN single point with band energies (18 atoms, 64 k-points, bands at 4 k-points): 25 s on 4 vCPUs (Intel Xeon).", "Our DFT code, r²SCAN DFPT Γ-point phonons, permittivity and Born charges with their ground state (18 atoms, 120 k-points, further k-points of its own for the field's response): 1.8 min on 16 vCPUs (AMD EPYC).", "pydefect, finite-size charge corrections, 12 runs: 2 to 5 s each on 4 vCPUs, summing to 30 s.", "Its runs, timed or not, include those on the perfect crystal, and the semilocal search for the defect's structures."]}}